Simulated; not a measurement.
{"formula": "LaPtGa2", "space_group": "Cmcm", "property": "optical response and colour of a metal", "method": {"name": "r²SCAN", "program": "dft", "known_error": "In our tests on 21 metals, its reflectance near 633 nm missed the measured one by 4 percentage points in the median, but by 19 to 28 in copper, TiN and AuAl₂, and in an earlier test by 38 in VN."}, "notes": ["The spectrum is that of independent particles, without local fields or spin–orbit coupling. The free electrons' damping isn't calculated, but taken as 0.1 eV. The transitions between bands are smeared by 0.1 eV, and their lifetimes, which would smooth peaks and dips, are left out.", "A reflectance is a flat surface's at normal incidence, and the colour is that of its mirror reflection in daylight. They and ε are means over polarisations. The film is free-standing and has that mean ε, and the sunlight is AM1.5G. The sphere is far smaller than the wavelength, and a value for a range is a mean over photon energy.", "r²SCAN misplaces the f levels of La, so the transitions from or to them are unreliable.", "The lowest plasmon is taken as the first energy at which ε₁ rises through zero with an ε₂ under 2, or under 5 if that zero is sharp. The strongest peak of energy loss can lie far higher. Over 8 eV ε₁ often grazes zero, so the plasmon can be many eV wide, and another zero could have counted. Its energy hasn't been tested against measurement."], "structure": {"cell": {"a": 4.457, "b": 16.279, "c": 9.236}, "sites": [["La", "4a", 0, 0, 0], ["La", "4c", 0, 0.2008, 0.25], ["Pt", "8f", 0, 0.3541, 0.5072], ["Ga", "4c", 0, 0.4074, 0.25], ["Ga", "4c", 0, 0.565, 0.25], ["Ga", "8f", 0, 0.1948, 0.6031]], "relaxed_in": "r²SCAN", "starting_structure": "a calculated one from the Alexandria database"}, "values": {"unscreened_plasma_energy_of_free_electrons_eV": 3.19, "least_unscreened_plasma_energy_over_polarisations_eV": 2.64, "polarisation_of_plasmon_and_onset": "along a", "lowest_plasmon_eV": 13.34, "interband_onset_eV": null, "reflectance_percent": {"450 nm": 46, "550 nm": 45, "633 nm": 46, "650 nm": 48}, "permittivity_at_633_nm": {"ε1": -1.0, "ε2": 12}, "interband_ε2": {"0.5 eV": 69, "0.75 eV": 51, "1 eV": 35, "1.25 eV": 31, "1.5 eV": 21, "2 eV": 12, "3 eV": 13, "5 eV": 9.1}, "plasmonic_quality_−ε1/ε2_at_633_nm": 0.09, "colour_CIELAB": {"L*": 73, "a*": 0, "b*": -2, "C*": 2}, "sunlight_absorbed_by_an_opaque_piece_percent": 43, "daylight_through_a_10_nm_film_percent": 33, "width_of_hyperbolic_range_eV": 0.0, "absorption_of_a_small_sphere_in_water_um2_per_um3": {"400 to 700 nm": 18, "700 to 1350 nm": 6.4}, "mean_interband_ε2_from_800_to_2500_nm": 39}, "ground_state": {"method": "r²SCAN", "program": "dft", "energy_above_hull_meV_per_atom": 45, "magnetic_order": "none"}, "notes_on_the_results": {"notes": ["The free electrons' plasma energy is 3.19 eV (3.8 along a, 2.6 along b and 3.0 along c). The plasmon is given for light polarised along a, where the crystal conducts best. That polarisation's ε₁ first rises through zero at 2.00 eV, but with an ε₂ of 11 that is too damped to count as a plasmon. The lowest zero that is sharp, or has little loss, is the plasmon at 13.34 eV.", "For light polarised along a, the ε₂ of the transitions between bands is already over 1 at 0.3 eV, the lowest energy that is looked at, so no onset is given. A clear window, in which it stays under 1 just above the plasmon, is looked for only where the plasmon lies under 5 eV.", "At 633 nm, by axis, ε is −0.67 + 11i along a, −3.1 + 15i along b and 0.77 + 8.6i along c. Depending on the polarisation, it reflects 45% along a, 54% along b and 38% along c, a contrast of 16 points.", "Between 0.5 and 5 eV, a small sphere of it in water absorbs with its most prominent peak at 1.93 eV, where its cross-section for each volume is 17 μm² per μm³ and ε is 0.09 + 8.7i for the polarisation that absorbs most. By 5 eV that cross-section has risen further, to 56. The sphere's plasmon needs ε₁ near −3.5 and a small ε₂.", "From 1.93 eV to 4.12 eV, ε₁ is negative for one polarisation and positive for another, and that is the widest of several such stretches. But to count as hyperbolic it has to be larger in size than ε₂ in both, and no such range is 0.05 eV wide. Within that stretch it comes nearest at 2.32 eV, where ε is 1.4 + 12i along a, −2.6 + 16i along b and 6.8 + 12i along c.", "The remaining notes are on the crystal's structure and ground state.", "The crystal lies 45 meV per atom above another structure of this formula, one built by analogy with a form of LaAuGa₂, in space group Cmcm too but with its atoms arranged differently."]}, "run_times": {"this_property": ["r²SCAN single point with independent-particle optics (16 atoms, 192 k-points, 96-point k-mesh for the optics, 277 bands, k·p interpolation between the k-points): 46 s on 16 vCPUs (AMD EPYC)."]}}